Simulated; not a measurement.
{"formula": "In2SiS3", "space_group": "P-1", "property": "Bader charges", "method": {"name": "r²SCAN+rVV10, with Bader's analysis of the density", "program": "our DFT code", "known_error": "In our tests on over 100 crystals, our DFT code's and VASP's mean charges of an element differed by 0.01 e in the median, and by about 0.3 e at most, in perchlorates, where our DFT code's match a calculation with all the electrons."}, "notes": ["Sites are numbered by element in the order of the structure's list, and are given only where an element's atoms differ by 0.05 e or more.", "A Bader charge is not an oxidation state: in a salt it's usually smaller, and in an alloy it also counts how the atoms share the space.", "Our own script averages the atoms' charges, and gives any maximum of the density on a bond between two like atoms of a non-metal or metalloid to those atoms.", "The remaining notes are on the crystal's structure and ground state.", "The gap in r²SCAN+rVV10 is typically 20 to 30% too narrow, by our tests."], "caution": "The crystal's structure or ground state is in some doubt; see the notes after the results.", "structure": {"cell": {"a": 6.272, "b": 6.607, "c": 8.201, "alpha": 113.68, "beta": 93.75, "gamma": 101.52}, "sites": [["In", "2i", -0.0137, 0.1159, 0.3459], ["In", "2i", 0.2857, 0.738, 0.097], ["Si", "2i", 0.4506, 0.5716, 0.6821], ["S", "2i", 0.1219, 0.517, 0.724], ["S", "2i", 0.3246, 0.2708, 0.0784], ["S", "2i", 0.4984, 0.7499, 0.5097]], "relaxed_in": "r²SCAN+rVV10", "starting_structure": "a calculated one from the Alexandria database"}, "values": {"mean_charges_e": {"In": 0.67, "Si": 2.67, "S": -1.34}, "charges_of_unlike_sites_e": {"S1": -1.29, "S2": -1.32, "S3": -1.41}, "mean_basin_volumes_Å3": {"In": 28.2, "Si": 5.7, "S": 29.4}}, "ground_state": {"method": "r²SCAN+rVV10", "program": "our DFT code", "energy_above_hull_meV_per_atom": 90, "magnetic_order": "none"}, "notes_on_the_results": {"notes": ["The remaining notes are on the crystal's structure and ground state.", "Another structure of this formula, one built by analogy with a form of Tl₂SiS₃, in space group P-1 too but with its atoms arranged differently, lies 6 meV per atom below the crystal."]}, "run_times": {"this_property": ["Our DFT code, r²SCAN+rVV10 single point with Bader charges (12 atoms, 144 k-points): 13 s on 16 vCPUs (AMD EPYC)."]}}